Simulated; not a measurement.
{"formula": "Ga4Sb3As", "space_group": "I-42m", "property": "surface energy and band edges", "of": {"face": "(1 0 1)", "termination": "half a plane of Sb, with Ga at 0.76 Å beneath it as cut"}, "method": {"name": "r²SCAN+rVV10 on a slab, with HSE06 for the band edges that are marked so", "program": "dft", "known_error": "In our tests on ten faces, ionisation energies were on average 0.4 eV off in HSE06 and 0.8 in r²SCAN, and up to 1.1 and 1.7 too low (MgO), and seven faces' affinities 0.3 and 0.4 eV off on average, and up to 0.9 and 1.2; the surface energy is untested."}, "notes": ["The cut leaves half of one plane on each side, and a face that ends in a whole plane can have very different values.", "The cut breaks 10.0 Ga–Sb (2.63 to 2.65 Å) bonds per nm², for the two new faces together.", "The slab is bare and stoichiometric. A learned potential (PET-OMat) chose its cut and starting positions, from which r²SCAN+rVV10 relaxed it, with its middle held. A reconstruction may have been missed.", "The remaining notes are on the crystal's structure and ground state.", "Without spin–orbit coupling, a narrow gap in r²SCAN+rVV10 of a compound of Sb, Te, Hg or Tl can be too wide as well as too narrow.", "With spin–orbit coupling a gap in r²SCAN+rVV10 is usually too narrow, so it needn't be nearer the real one than the gap without."], "caution": "Some of these results are doubtful; see the notes after them.", "values": {"surface_energy_J_per_m2": 0.84, "ionisation_energy_eV": 4.69, "electron_affinity_eV": 4.18, "ionisation_energy_hse06_eV": 4.82, "electron_affinity_hse06_eV": 3.94, "gap_at_face_eV": 0.51, "tensile_surface_stress_averaged_over_directions_N_per_m": 1.5, "outer_atoms_move_out_from_slab_middle_A": {"Sb": -0.13}}, "structure": {"cell": {"a": 5.991, "c": 11.97}, "sites": [["Ga", "8i", 0.2371, 0.2371, 0.3794], ["Sb", "2a", 0, 0, 0], ["Sb", "4d", 0, 0.5, 0.25], ["As", "2b", 0, 0, 0.5]], "relaxed_in": "r²SCAN+rVV10", "starting_structure": "a calculated one from the Open Quantum Materials Database", "slab": {"atoms": 64, "thickness_A": 21.4, "surface_cell": {"a": 5.99, "b": 13.39, "gamma": 90.0}}}, "ground_state": {"method": "r²SCAN+rVV10", "program": "dft", "energy_above_hull_meV_per_atom": 15, "magnetic_order": "none"}, "notes_on_the_results": {"notes": ["Relaxing moves Ga atoms by up to 1.6 Å, so the values are of a face that has rearranged, and may no longer end as it was cut.", "The values leave out spin–orbit coupling, which takes the crystal's gap from 0.51 to 0.32 eV, and can move both band edges.", "Another cut of this face gives 0.92 J/m²."]}, "run_times": {"this_property": ["The learned potential PET-OMat, first guess at the structure, which DFT may not use (8 atoms): 6 s on 4 vCPUs (AMD EPYC).", "The learned potential PET-OMat, screening and relaxations of candidate slabs, 4 runs (at most 128 atoms): from 31 s (1 face) to 4.4 min (13 faces) on 16 vCPUs, summing to 7.5 min.", "r²SCAN+rVV10 single point, 14 runs: from 20 s (16 atoms, 90 k-points) to 81 s (40 atoms, 64 k-points, cell with vacuum) on 16 vCPUs (AMD EPYC), summing to 12 min.", "r²SCAN+rVV10 single point, 4 runs: from 10 s (8 atoms, 128 k-points) to 56 s (16 atoms, 105 k-points) on 4 vCPUs, summing to 2.1 min.", "r²SCAN+rVV10 relaxation in a fixed cell (24 atoms, 16 k-points, cell with vacuum, 4 steps): 5 s on one H100 GPU.", "r²SCAN+rVV10 relaxation in a fixed cell, 7 runs (cell with vacuum): from 62 s (40 atoms, 16 k-points, 5 steps) to 2.0 min (64 atoms, 8 k-points, 7 steps) on 16 vCPUs (AMD EPYC), summing to 12 min.", "r²SCAN+rVV10 single point with band energies, 4 runs (cell with vacuum): from 75 s (40 atoms, 16 k-points, bands at 13 k-points) to 3.5 min (64 atoms, 15 k-points, bands at 18 k-points) on 16 vCPUs (AMD EPYC), summing to 11 min.", "r²SCAN+rVV10 single point with band energies, 2 runs (8 atoms, bands at 1 k-point): 9 s (5×5×5 k-mesh) and 10 s (75 k-points) on 4 vCPUs (AMD EPYC).", "HSE06 single point with band energies (8 atoms, 75 k-points, bands at 1 k-point): 23 s on 16 vCPUs (AMD EPYC).", "HSE06 single point (24 atoms, 9 k-points, cell with vacuum): 15 min on 16 vCPUs (AMD EPYC).", "HSE06 single point, 3 runs (48 atoms, 6 k-points, cell with vacuum): 34 to 50 min each on 32 vCPUs (AMD EPYC), summing to 2.1 h.", "Together these used 84 vCPU-hours and 5 s of an H100.", "These runs were for 4 cuts of its faces together."]}}